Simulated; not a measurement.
{"formula": "Sr4Sb2N", "space_group": "I4/mmm", "property": "Bader charges", "method": {"name": "r²SCAN+rVV10, with Bader's analysis of the density", "program": "our DFT code", "known_error": "In our tests on over 100 crystals, our DFT code's and VASP's mean charges of an element differed by 0.01 e in the median, and by about 0.3 e at most, in perchlorates, where our DFT code's match a calculation with all the electrons."}, "notes": ["Sites are numbered by element in the order of the structure's list, and are given only where an element's atoms differ by 0.05 e or more.", "A Bader charge is not an oxidation state: in a salt it's usually smaller, and in an alloy it also counts how the atoms share the space.", "Our own script averages the atoms' charges, and gives any maximum of the density on a bond between two like atoms of a non-metal or metalloid to those atoms.", "Electrons between the atoms, as in an electride, count as an atom's unless the density has a maximum there.", "The values leave out spin–orbit coupling."], "caution": "The crystal's structure or ground state is in some doubt; see the notes after the results.", "values": {"mean_charges_e": {"Sr": 1.39, "Sb": -1.9, "N": -1.75}, "charges_of_unlike_sites_e": {"Sr1": 1.35, "Sr2": 1.43}, "mean_basin_volumes_Å3": {"Sr": 20.5, "Sb": 57.3, "N": 19.5}}, "structure": {"cell": {"a": 5.039, "c": 17.026}, "sites": [["Sr", "4c", 0, 0.5, 0], ["Sr", "4e", 0, 0, 0.1642], ["Sb", "4e", 0, 0, 0.3616], ["N", "2a", 0, 0, 0]], "relaxed_in": "r²SCAN+rVV10", "starting_structure": "a calculated one from the Alexandria database"}, "ground_state": {"method": "r²SCAN+rVV10", "program": "our DFT code", "energy_above_hull_meV_per_atom": 60, "magnetic_order": "ferromagnetic", "kind_of_order_is_decided_in_this_method": false}, "notes_on_the_results": {"notes": ["The remaining notes are on the crystal's structure and ground state.", "The magnetic order is undecided, since the lowest states are too close to rank with confidence. DFT often gives a metal weak moments that the real one lacks, so this one's may not be real."]}, "run_times": {"this_property": ["Our DFT code, r²SCAN+rVV10 single point with Bader charges (7 atoms, 392 k-points, spin-polarised): 21 s on 16 vCPUs (AMD EPYC)."]}}